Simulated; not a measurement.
{"formula": "AgScSe2", "space_group": "Cm", "property": "spin–orbit splittings at the band edges", "method": {"name": "r²SCAN with spin–orbit coupling", "program": "dft", "known_error": "In our tests on 11 semiconductors with no atom heavier than tellurium, r²SCAN's split-off energies were typically 5% under the measured ones (in Carrier and Wei, arXiv:cond-mat/0403409), while its gaps are usually too narrow, and its spin splittings have had only one test against measurement (Sakano et al., arXiv:1205.3005)."}, "notes": ["The bands, and so the gap, were made self-consistent with spin–orbit coupling, with no atom moved.", "Coordinates of k are in the reciprocal axes of the conventional cell.", "The remaining notes are on the crystal's structure and ground state.", "r²SCAN puts Cu's and Ag's filled d levels too high, so such a compound's gap is typically 0.6 to 1.1 eV too narrow, and can close."], "caution": "Some of these results are doubtful; see the notes after them.", "values": {"r²SCAN_gap_without_the_coupling_eV": 0.72, "r²SCAN_gap_with_the_coupling_eV": 0.72, "valence_top_at": "zone-boundary point k = (0.5, 0.5, −0.5)", "conduction_bottom_at": "zone-boundary point k = (1, 0, 0)", "valence_spin_splitting_meV": 0, "valence_spin_splitting_coefficient_α_eV_Å": 0.06, "conduction_spin_splitting_meV": 0, "conduction_spin_splitting_coefficient_α_eV_Å": "under 0.05"}, "structure": {"cell": {"a": 12.989, "b": 5.323, "c": 5.575, "beta": 114.27}, "sites": [["Ag", "2a", 0, 0, 0], ["Ag", "2a", 0.2258, 0, 0.9251], ["Sc", "2a", 0.4555, 0, 0.5814], ["Sc", "2a", 0.703, 0, 0.2912], ["Se", "2a", 0.227, 0, 0.4041], ["Se", "2a", 0.4737, 0, 0.0843], ["Se", "2a", 0.6827, 0, 0.7936], ["Se", "2a", 0.93, 0, 0.4801]], "relaxed_in": "r²SCAN", "starting_structure": "a calculated one from the Alexandria database"}, "ground_state": {"method": "r²SCAN", "program": "dft", "energy_above_hull_meV_per_atom": 52, "magnetic_order": "none"}, "notes_on_the_results": {"notes": ["r²SCAN's gap with the coupling, 0.72 eV, is well under HSE06's with spin–orbit coupling, 1.31, which can make the spin splittings many times too large.", "Without the coupling, neither edge is a threefold level that lies clear of the other bands, so no split-off energy is given.", "Spins at the valence edge: the band's two branches lie within 1 meV of each other. Near the zone-boundary point k = (0.5, 0.5, −0.5) they part by 2αk, with a linear coefficient α of 0.06 eV Å roughly along [0 3 1], under 0.05 roughly along [1 0 3], and next to nothing at right angles to both. The spins point towards the point or away from it, in a radial pattern, one way where k lies roughly along [0 1 1] and the other way where it lies across that. Their component along any one axis makes up at most 70% of their squared length, with each direction of k weighted by its splitting squared. The points that are equivalent to it, or nearly, have other axes, and over them all the share is 66%. Rashba's pattern makes up 7% of the spins' squared length, with the same weights.", "Spins at the conduction edge: the band's two branches lie within 1 meV of each other. Near the zone-boundary point k = (1, 0, 0) they have no splitting that is linear in k, or one with a coefficient under 0.05 eV Å. The fit gives about 0.006, which is too small to be resolved here.", "The remaining notes are on the crystal's structure and ground state.", "Another structure of this formula, one from the Materials Project in space group P-3m1, lies 52 meV per atom below the crystal."]}, "run_times": {"this_property": ["r²SCAN+SOC single point with band energies (8 atoms, 75 k-points, with a search for the band edges over many further k-points): 50 s on 16 vCPUs (Intel Xeon)."]}}